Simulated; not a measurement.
{"formula": "Rb2Pt3PuO12", "space_group": "R-3m", "property": "band gap", "method": {"name": "HSE06, without phonons or spin–orbit coupling", "program": "dft"}, "notes": ["HSE06 exaggerates a metal's splitting of the spins, and can make a half-metal of one that really has no such gap, or no moments.", "The calculation keeps the crystal's symmetry, so it could miss a gap that needs orbitals or charges to order, or atoms to pair.", "Spin–orbit coupling, which is left out, can open a gap in a partly filled 4d or 5d shell.", "The remaining notes are on the crystal's structure and ground state.", "A partly filled 5f shell has several states in r²SCAN, and a calculation can end in one that is up to 0.1 eV per atom above the lowest, with another gap and another ranking of the magnetic orders.", "r²SCAN puts the filled 5f levels of plutonium too high and the empty ones too low, which can close a gap, and then makes its magnetic order unreliable.", "Without a U, r²SCAN can turn an insulating oxide or halide with moments into a metal.", "r²SCAN can give a metal moments that are too large, or that the real one lacks, and can choose the wrong order."], "caution": "Some of these results are doubtful; see the notes after them.", "structure": {"cell": {"a": 7.128, "c": 18.441}, "sites": [["Rb", "6c", 0, 0, 0.3807], ["Pt", "9d", 0.5, 0, 0.5], ["Pu", "3a", 0, 0, 0], ["O", "18h", 0.1325, 0.8675, 0.9381], ["O", "18h", 0.1364, 0.8636, 0.1911]], "relaxed_in": "r²SCAN", "starting_structure": "a calculated one from the Alexandria database"}, "values": {"band_gap_eV": 0.0, "gap_of_one_spin_eV": 2.53}, "ground_state": {"method": "r²SCAN", "program": "dft", "energy_above_hull_meV_per_atom": 61, "band_gap_eV": 0.0, "band_gap_with_spin_orbit_eV": 0.0, "magnetic_order": "ferromagnetic", "kind_of_order_is_decided_in_this_method": false}, "notes_on_the_results": {"notes": ["The valence and conduction bands overlap, by at least 0.08 eV.", "It is a half-metal in HSE06: the majority spin has a gap of 2.53 eV, with the Fermi level about 1.0 eV above the gap's lower edge.", "The moments change markedly in HSE06: one on Pu is 1.51 μB and has turned over, against 1.21 μB in r²SCAN.", "In r²SCAN it is a half-metal too.", "The remaining notes are on the crystal's structure and ground state.", "The ground state's moments on plutonium are the spins alone, without the orbital moments that spin–orbit coupling brings. The real moments on plutonium, and their order, may be quite different, or they may vanish.", "The magnetic order is undecided, since the lowest states are too close to rank with confidence.", "Spin–orbit coupling takes the ground state's density of states at the Fermi level from 0.09 to 0.19 per eV per atom."], "on_the_method": {"known_error": "In our tests HSE06 and r²SCAN disagreed on which magnets are half-metals, as on Co₂MnSi and Co₂FeSi, and we have no test of one spin's gap against measurement."}}, "run_times": {"this_property": ["HSE06 single point with band energies (18 atoms, 4×4×4 k-mesh, bands at 6 k-points, spin-polarised): 14 min on 16 vCPUs (Intel Xeon).", "HSE06 single point with band energies (18 atoms, 4×4×4 k-mesh, bands at 6 k-points, spin-polarised): 9.1 min on 32 vCPUs (Intel Xeon).", "PBEsol+U single point, 6 runs (18 atoms, 2×2×2 k-mesh, spin-polarised): 14 to 22 s each on 4 vCPUs (Intel Xeon), summing to 1.8 min.", "PBEsol+U search for the lowest filling of the orbitals (18 atoms, 2×2×2 k-mesh, spin-polarised, light settings): 1.7 min on 4 vCPUs (Intel Xeon).", "Together these used 8.8 vCPU-hours."]}}